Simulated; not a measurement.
{"formula": "MgSn2O3", "space_group": "Pnma", "property": "Seebeck coefficient against doping and temperature", "of": {"carriers": "holes"}, "method": {"name": "Boltzmann equation at a constant relaxation time, on HSE06's bands with spin–orbit coupling, as our own script fitted them to its levels and r²SCAN's", "program": "The DFT code and BoltzTraP2 26.3.1", "known_error": "In our only tests with gaps over 1 eV in r²SCAN, on three oxides and TiCoSb, whose gaps reach 2.2 eV, it fell short of all 14 measured coefficients, typically by a third. Our checks add no k-points between the lines that a note describes, so a value can occasionally be off by several times what they show, above all where many bands cross near an edge, as in a supercell."}, "notes": ["Each mass is that of one parabolic band with as many holes and the same conductivity or Seebeck coefficient.", "The values without an axis are for grains of all orientations side by side.", "While one sign of carrier conducts, the coefficient depends on how the relaxation time changes with energy, and not on its length. The second set of values has scattering in proportion to the density of states, which in doped crystals missed measurements by more, nearly always falling short, and sometimes had the wrong sign.", "The highest power factor is sought among the dopings of 10¹⁷ to 10²¹ per cm³ that give the coefficient the carriers' own sign, and leave the Fermi level within 0.5 eV of the gap.", "Doping only moves the Fermi level in the static crystal's bands, which is crude at 10²¹ per cm³. Phonon drag and polarons are left out, and whether the crystal can be so doped or so heated isn't calculated.", "The remaining notes are on the crystal's structure and ground state.", "The gap in r²SCAN is typically 20 to 30% too narrow, by our tests."], "values": {"net_doping_per_cm3": [1e+18, 1e+19, 1e+20, 1e+21], "seebeck_coefficient_microvolt_per_K": {"300 K": [497, 299, 116, 22], "600 K": [572, 374, 182, 47], "900 K": [618, 420, 226, 71]}, "seebeck_coefficient_with_scattering_by_density_of_states_microvolt_per_K": {"300 K": [474, 276, 94, 2], "600 K": [542, 344, 152, 11], "900 K": [582, 384, 189, 24]}, "seebeck_coefficient_by_axis_microvolt_per_K": {"a": {"300 K": [496, 299, 116, 24], "600 K": [573, 375, 184, 49], "900 K": [620, 422, 228, 72]}, "b": {"300 K": [539, 340, 147, null], "600 K": [614, 416, 219, null], "900 K": [663, 465, 268, 110]}, "c": {"300 K": [493, 296, 111, null], "600 K": [566, 368, 176, null], "900 K": [610, 412, 217, null]}}, "conductivity_over_relaxation_time_1e18_per_ohm_m_s": {"300 K": [0.045, 0.45, 4.4, null], "600 K": [0.043, 0.43, 4.2, 34], "900 K": [0.041, 0.41, 4.0, 32]}, "conductivity_over_relaxation_time_by_axis_1e18_per_ohm_m_s": {"a": {"300 K": [0.036, 0.36, 3.5, 28], "600 K": [0.035, 0.35, 3.4, 28], "900 K": [0.033, 0.33, 3.3, 27]}, "b": {"300 K": [0.0089, 0.092, 1.2, null], "600 K": [0.012, 0.12, 1.3, null], "900 K": [0.014, 0.14, 1.5, 18]}, "c": {"300 K": [0.09, 0.9, 8.6, null], "600 K": [0.083, 0.83, 8.0, null], "900 K": [0.076, 0.76, 7.3, null]}}, "undoped_seebeck_coefficient_microvolt_per_K": {"900 K": -188}, "undoped_seebeck_coefficient_with_scattering_by_density_of_states_microvolt_per_K": {"900 K": -313}, "undoped_seebeck_coefficient_by_axis_microvolt_per_K": {"a": {"900 K": -74}, "b": {"900 K": -663}, "c": {"900 K": null}}, "undoped_conductivity_over_relaxation_time_1e18_per_ohm_m_s": {"900 K": 0.00035}, "undoped_conductivity_over_relaxation_time_by_axis_1e18_per_ohm_m_s": {"a": {"900 K": 0.00025}, "b": {"900 K": 0.00024}, "c": {"900 K": 0.00055}}, "undoped_carriers_of_each_sign_per_cm3": {"900 K": 3500000000000000.0}, "fermi_level_below_the_valence_band_top_eV": {"300 K": [-0.09, -0.03, 0.06, 0.36], "600 K": [-0.23, -0.11, 0.03, 0.35], "900 K": [-0.39, -0.2, -0.01, 0.34]}, "conductivity_mass_in_electron_masses": {"300 K": [0.62, 0.63, 0.64, null], "600 K": [0.65, 0.65, 0.67, 0.84], "900 K": [0.69, 0.69, 0.7, 0.87]}, "seebeck_mass_in_electron_masses": {"300 K": [1.0, 1.0, 0.93, 0.73], "600 K": [0.92, 0.92, 0.89, 0.78], "900 K": [0.88, 0.88, 0.86, 0.81]}, "highest_power_factor_over_relaxation_time_1e10_W_per_m_K2_s": {"300 K": null, "600 K": 14, "900 K": 23}, "doping_at_that_power_factor_per_cm3": {"300 K": null, "600 K": 1e+20, "900 K": 2e+20}, "seebeck_coefficient_at_that_power_factor_microvolt_per_K": {"300 K": null, "600 K": 153, "900 K": 157}, "gap_of_these_bands_eV": 1.61}, "structure": {"cell": {"a": 6.298, "b": 3.62, "c": 16.485}, "sites": [["Mg", "4c", 0.2205, 0.25, 0.1681], ["Sn", "4c", 0.2677, 0.25, 0.5037], ["Sn", "4c", 0.3571, 0.25, 0.8326], ["O", "4c", 0.0409, 0.25, 0.2675], ["O", "4c", 0.088, 0.25, 0.0513], ["O", "4c", 0.1771, 0.25, 0.6346]], "relaxed_in": "r²SCAN", "starting_structure": "a calculated one from the Open Quantum Materials Database"}, "ground_state": {"method": "r²SCAN", "program": "dft", "energy_above_hull_meV_per_atom": 101, "magnetic_order": "none"}, "notes_on_the_results": {"notes": ["The bands are r²SCAN's, corrected by a fit to HSE06's own levels at 36 k-points. Near the edges the fit misses a point that is left out of it by about 2 meV, on average.", "The bands have a gap of 1.61 eV, against a gap of 1.27 eV in r²SCAN with spin–orbit coupling.", "The sums count the calculated bands' states within 1.2 eV of the band edges, with BoltzTraP2's limit on the Fermi function's argument (fd._FD_XMAX) set to 60. For the second set, our script finds the mean squared velocity at each energy in bins of 0.005 meV, on up to eight randomly shifted k-meshes.", "BoltzTraP2 interpolated the bands from 810 k-points that symmetry leaves distinct, and misses further points near the edges by about 4 meV. The crystal's lattice planes lie up to 16.5 Å apart, so each k-point near a band edge was put on a line of 16 across the zone, at right angles to those planes. As a check, the sums were repeated with lines of half as many, and with a Fourier series that is smoother from one line to the next, each time with other random shifts. That changes the given tables of Seebeck coefficients and conductivities by 5% or less, with a coefficient's size taken as at least 86 μV/K and at most 500. Any that it changes by over 5%, or doesn't give, is null, as is an axis's coefficient wherever its conductivity is. So is any mass or power factor that rests on one, or itself changes by over 10%, or whose best doping isn't settled.", "The undoped values hang on the gap, and the coefficient above all on the assumption that electrons and holes have the same relaxation time. At 900 K they hold only for a perfect crystal, since a real one's defects can outnumber so few carriers. At 300 and 600 K so few carriers cross the gap that they aren't given."]}, "run_times": {"this_property": ["r²SCAN+SOC single point with band energies, 8 runs (24 atoms, 30 k-points): from 12 s (bands at 2 k-points) to 57 s (bands at 67 k-points) on 16 vCPUs (AMD EPYC), summing to 4.5 min.", "Gaussian-process model of a hybrid's correction to the bands, 3 runs: 1 s each on 4 vCPUs (Intel Xeon), summing to 3 s.", "HSE06+SOC single point with band energies, 5 runs (24 atoms, 15 k-points, bands at 6 k-points, light settings): 66 to 81 s each on 32 vCPUs, summing to 6.1 min.", "r²SCAN+SOC single point with band energies, 9 runs (24 atoms, 30 k-points): from 47 s (bands at 64 k-points) to 3.6 min (bands at 65 k-points) on 16 vCPUs (Intel Xeon), summing to 19 min.", "BoltzTraP2, band interpolation and Boltzmann transport, 3 runs (24 atoms, 7 bands): from 7 s (422 irreducible k-points) to 22 s (810 irreducible k-points) on 4 vCPUs (AMD EPYC), summing to 51 s.", "Together these used 9.5 vCPU-hours."]}}